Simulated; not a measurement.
{"formula": "FrVI3", "space_group": "P6_3/mmc", "property": "Bader charges", "method": {"name": "r²SCAN+U+rVV10 (U = 1 eV on V), with Bader's analysis of the density", "program": "our DFT code", "known_error": "In our tests on over 100 crystals, our DFT code's and VASP's mean charges of an element differed by 0.01 e in the median, and by about 0.3 e at most, in perchlorates, where our DFT code's match a calculation with all the electrons."}, "notes": ["A Bader charge is not an oxidation state: in a salt it's usually smaller, and in an alloy it also counts how the atoms share the space.", "Our own script averages the atoms' charges, and gives any maximum of the density on a bond between two like atoms of a non-metal or metalloid to those atoms.", "The values leave out spin–orbit coupling.", "The remaining notes are on the crystal's structure and ground state.", "Nearly all the compounds of Fr from which the hull is built are copies of like elements' compounds, so a missing competing phase is likelier than usual.", "In our tests on five chlorides and bromides, the gap in r²SCAN with a U was up to 1.5 eV too narrow.", "r²SCAN+U+rVV10 can choose the wrong magnetic order, or give one to a crystal that really has none."], "values": {"mean_charges_e": {"Fr": 0.84, "V": 1.22, "I": -0.69}, "mean_basin_volumes_Å3": {"Fr": 44.2, "V": 13.1, "I": 46.2}}, "structure": {"cell": {"a": 8.167, "c": 6.787}, "sites": [["Fr", "2c", "1/3", "2/3", 0.25], ["V", "2a", 0, 0, 0], ["I", "6h", 0.8369, 0.6738, 0.25]], "relaxed_in": "r²SCAN+U+rVV10 (U = 1 eV on V)", "starting_structure": "a guess, made by putting other elements into another crystal's structure, with its cell estimated from like compounds, by learned potentials and a fit to DFT's volumes"}, "ground_state": {"method": "r²SCAN+U+rVV10", "program": "our DFT code", "energy_above_hull_meV_per_atom": 0, "magnetic_order": "antiferromagnetic"}, "run_times": {"this_property": ["Our DFT code, r²SCAN+U+rVV10 single point with Bader charges (20 atoms, 48 k-points, spin-polarised): 2.1 min on 16 vCPUs (Intel Xeon)."]}}